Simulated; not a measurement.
{"formula": "ZnO", "space_group": "R3m", "property": "orbital make-up of the electronic states", "method": {"name": "r²SCAN, with Löwdin's projections of the states", "program": "our DFT code", "known_error": "In our tests on 61 crystals, our DFT code and VASP agreed within 0.05 eV on a centre and 1 point on a share nine times in ten, but another choice of orbitals often changes a share by 10 to 60% of itself, and typically moves a centre by 0.1 eV, or by 0.3 for an early metal's d and 0.7 for a metal's p."}, "notes": ["Our DFT code projects the states on free atoms' orbitals, made orthogonal by Löwdin's method, and our own script averages over energy, so counts and shares are approximate.", "A shell's centre is the mean energy of the middle 80% of its filled states, over all its element's atoms, and its marks are the means around their 10% and 90% points. Its count includes its share of the bonds, so a formally empty shell has one too.", "What a shell has below the lowest energy that is counted, as in the 2s bands of N, O and F, is left out, so its count can be short.", "In our tests against measurement (in arXiv:1505.05245 and arXiv:2007.11150), r²SCAN put the d states of Zn and Cd 1.6 to 3.2 eV too high.", "Energies are from the valence-band top, and states are counted down to −12 eV, or −17 for Zn 3d. A shell may have gaps between its marks, so its centre is a mean and needn't be a level. Weight in a distant band can pull a mark far out, and the centre too.", "The shares of the highest filled and the lowest empty state are means over any states that are degenerate with them. Those within 0.3 eV can differ, since a flatter band nearby can outweigh that state.", "The remaining notes are on the crystal's structure and ground state.", "The gap of an oxide of Zn, Cd, In or tetravalent Sn in r²SCAN is often half the real one."], "caution": "Some of these results are doubtful; see the notes after them.", "structure": {"cell": {"a": 3.229, "c": 23.531}, "sites": [["Zn", "3a", 0, 0, 0], ["Zn", "3a", 0, 0, 0.2221], ["Zn", "3a", 0, 0, 0.4444], ["O", "3a", 0, 0, 0.0839], ["O", "3a", 0, 0, 0.3062], ["O", "3a", 0, 0, 0.5283]], "relaxed_in": "r²SCAN", "starting_structure": "a calculated one from the Open Quantum Materials Database"}, "values": {"filled_shells": {"Zn 3d": {"electrons_per_atom": 9.9, "centre_eV": -4.63, "lower_mark_eV": -5.8, "upper_mark_eV": -2.3}, "O 2p": {"electrons_per_atom": 5.4, "centre_eV": -3.14, "lower_mark_eV": -5.9, "upper_mark_eV": -0.8}}, "shares_within_0.3_eV_of_the_valence_band_top_percent": {"O 2p": 74, "Zn 3d": 25, "the rest": 1}, "shares_within_0.3_eV_of_the_conduction_band_bottom_percent": {"O 2p": 8, "Zn 3d": 1, "the rest": 91}, "shares_of_the_highest_filled_state_percent": {"O 2p": 74, "Zn 3d": 25, "the rest": 1}, "shares_of_the_lowest_empty_state_percent": {"the rest": 100}}, "ground_state": {"method": "r²SCAN", "program": "our DFT code", "energy_above_hull_meV_per_atom": 0, "magnetic_order": "none"}, "notes_on_the_results": {"notes": ["The rest of the states lies in shells that aren't named, such as most elements' outer s, or in no orbital, as between the atoms. At the conduction-band bottom it is so large that the named shells are a poor description. Most metals' empty p shells aren't projected on, so their neighbours' counts and shares take in part of that weight."]}, "run_times": {"this_property": ["Our DFT code, r²SCAN single point with density of states (6 atoms, 9×9×9 k-mesh, 20×20×20 k-mesh for the density of states): 16 s on 16 vCPUs (AMD EPYC)."]}}